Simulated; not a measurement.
{"formula": "Ti3Al", "space_group": "P6_3/mmc", "property": "Raman spectrum", "method": {"name": "harmonic modes at Γ, from force constants by perturbation theory in r²SCAN", "program": "Our DFT code, with our own scripts for the modes and their symmetries", "known_error": "In our tests on 8 metals, half of 23 measured Raman lines were met within 2.1%, but three were 13 to 15% off."}, "notes": ["The lines' areas aren't calculated.", "The k-points can move a metal's low modes far: in our tests a denser mesh raised one by half in one metal, and made a large imaginary one real in another."], "caution": "Some of these results are doubtful; see the notes after them.", "values": {"lines_allowed_by_symmetry": 5, "strongest_line_cm-1": null, "strongest_line_percent_of_area": null, "strongest_line_efficiency_1e-9_per_cm_per_sr": null, "total_efficiency_1e-9_per_cm_per_sr": null, "lines": [{"frequency_cm-1": 159, "symmetry": "E2g", "kinetic_energy_and_motion": "Ti 94%"}, {"frequency_cm-1": 167, "symmetry": "E1g", "kinetic_energy_and_motion": "Ti 100%"}, {"frequency_cm-1": 181, "symmetry": "E2g", "kinetic_energy_and_motion": "Ti 85%, Al 15%"}, {"frequency_cm-1": 272, "symmetry": "A1g", "kinetic_energy_and_motion": "Ti 100%"}, {"frequency_cm-1": 320, "symmetry": "E2g", "kinetic_energy_and_motion": "Al 79%, Ti 21%"}], "optical_modes_by_where_symmetry_allows_them": {"Raman": "A1g + E1g + 3E2g", "infrared": "A2u + 2E1u", "neither Raman nor infrared": "A2g + 2B1g + B1u + B2u + E2u"}}, "structure": {"cell": {"a": 5.747, "c": 4.631}, "sites": [["Ti", "6h", 0.8298, 0.6596, 0.25], ["Al", "2c", "1/3", "2/3", 0.25]], "relaxed_in": "r²SCAN", "starting_structure": "a calculated one from the Materials Project"}, "ground_state": {"method": "r²SCAN", "program": "our DFT code", "energy_above_hull_meV_per_atom": 0, "magnetic_order": "none"}, "notes_on_the_results": {"notes": ["In r²SCAN the crystal has no gap, so any laser would be in resonance.", "A separate calculation of its harmonic spectrum, by frozen waves, found no imaginary mode at its own wavevectors.", "The remaining notes are on the crystal's structure and ground state.", "Only estimates put some other structures of this formula higher, so one may still be lower. They rest partly on a stored DFT result in VASP's r²SCAN, shifted by a fit to the scale of our DFT code's r²SCAN, and partly on a structure that a learned potential relaxed, and DFT didn't."]}, "run_times": {"this_property": ["Our DFT code, r²SCAN DFPT Γ-point phonons with their ground state (8 atoms, 891 k-points): 4.0 min on 16 vCPUs (AMD EPYC)."]}}